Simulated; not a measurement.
{"series": "ZrCpCl* → Zr(Cp)* + Cl* (Cp is cyclopentadienyl, C5H5), on the clean faces of conductors", "what_changes": "the face", "about": "These values are gathered from the members' own records, and the series may have further members that aren't given here. A pair of members is compared in the methods that have both. The methods disagree on it if two put it in opposite orders, each by more than any stated margin, and it's otherwise too close to tell if one is within that margin. Signs are counted likewise. A percentage is null where the mean size is within the margin. Agreement between methods doesn't show that they're right.", "quantities": [{"quantity": "the reaction's energy, in eV", "methods_and_checks": ["Plane-wave PAW DFT. rev-vdW-DF2 made the structures and vibrations, from starts that learned potentials proposed, and r²SCAN+rVV10, optB88-vdW and RPBE are single points on those structures. optB88-vdW is close kin to rev-vdW-DF2, so their agreement shows little, and RPBE has no dispersion, so it binds large fragments too weakly. A star marks what is adsorbed. Each fragment is alone in its cell on a clean face, where a film that grows is crowded and rough. Energies are electronic, with no zero-point energy unless they say so. Against 9 binding energies of H, O and small molecules on Ru, Rh and Ir, derived from measurements, the mean absolute error was 0.33 eV (29% of the mean size) in rev-vdW-DF2, 0.49 (43%) in r²SCAN+rVV10, 0.33 (29%) in optB88-vdW and 0.29 (25%) in RPBE. In rev-vdW-DF2, all of them were too strong. RPBE's error is mostly that of NH₃ and two alkanes, which it binds too weakly or not at all. In rev-vdW-DF2, 7 differences between them of over 0.2 eV (0.61 on average) were 25% off, and 100% had the right sign. So rev-vdW-DF2 missed our pass mark (0.2 eV and 25%, with differences under 50% off and 85% right in sign). Trends between faces are barely tested. No measured case had a halogen, a precursor or a large ligand, or was on Mo or a compound. In all 26 whole reactions that were checked against tabulated enthalpies (of metal halides, carbonyls and RuO₄), all four methods put the way from the gaseous precursor to the film too far uphill, by a mean 1.6 to 1.9 eV a molecule (47% to 57% of the mean size). Their spread doesn't show this error, and how it's shared among the steps is unknown."], "members": [{"member": "D0₂₃-ZrAl₃(110)", "rev-vdW-DF2": -0.09, "r²SCAN+rVV10": -0.06, "optB88-vdW": -0.09, "RPBE": -0.23}, {"member": "ZrSi₂(021)", "rev-vdW-DF2": -0.16, "r²SCAN+rVV10": -0.2, "optB88-vdW": -0.13, "RPBE": -0.24}], "agreement": {"margin": 0.05, "all methods but RPBE": {"on_each_member's_sign": {"agree": 2, "disagree": 0}, "on_each_pair's_order": {"agree": 0, "disagree": 0, "too_close_to_tell": 1}}, "all methods": {"on_each_member's_sign": {"agree": 2, "disagree": 0}, "on_each_pair's_order": {"agree": 0, "disagree": 0, "too_close_to_tell": 1}}, "r²SCAN+rVV10 against rev-vdW-DF2": {"on_each_member's_sign": {"agree": 2, "disagree": 0}, "on_each_pair's_order": {"agree": 1, "disagree": 0}, "mean_difference": -0.005, "mean_absolute_difference_as_percent_of_the_mean_size": 28.0, "mean_absolute_difference_in_changes_between_members_as_percent_of_their_mean_size": 100.0}, "optB88-vdW against rev-vdW-DF2": {"on_each_member's_sign": {"agree": 2, "disagree": 0}, "on_each_pair's_order": {"agree": 0, "disagree": 0, "too_close_to_tell": 1}, "mean_difference": 0.015, "mean_absolute_difference_as_percent_of_the_mean_size": 12.0, "mean_absolute_difference_in_changes_between_members_as_percent_of_their_mean_size": 42.9}, "RPBE against rev-vdW-DF2": {"on_each_member's_sign": {"agree": 2, "disagree": 0}, "on_each_pair's_order": {"agree": 0, "disagree": 0, "too_close_to_tell": 1}, "mean_difference": -0.11, "mean_absolute_difference_as_percent_of_the_mean_size": 88.0, "mean_absolute_difference_in_changes_between_members_as_percent_of_their_mean_size": 85.7}}}, {"quantity": "the barrier, as the rise from the reactants to the highest of them, the top and the products, in eV", "methods_and_checks": ["Plane-wave PAW DFT. rev-vdW-DF2 made the structures and vibrations, from starts that learned potentials proposed, and r²SCAN+rVV10, optB88-vdW and RPBE are single points on those structures. optB88-vdW is close kin to rev-vdW-DF2, so their agreement shows little, and RPBE has no dispersion, so it binds large fragments too weakly. A star marks what is adsorbed. Each fragment is alone in its cell on a clean face, where a film that grows is crowded and rough. Energies are electronic, with no zero-point energy unless they say so. Against 15 barriers of small molecules on Ru, Rh, Ir and NiAl, derived from measurements (three are those of functionals that match molecular beams, one of them RPBE), the mean absolute error was 0.41 eV (46% of the mean size) in rev-vdW-DF2, 0.50 (55%) in r²SCAN+rVV10, 0.35 (39%) in optB88-vdW and 0.16 (18%) in RPBE. On average rev-vdW-DF2 put the 7 from the gas 0.56 eV (77%) too low, the 5 splittings on the surface 0.29 eV (31%) too low and the 3 recombinations 0.28 eV (22%) too high. In rev-vdW-DF2, 29 differences between them of over 0.2 eV (0.87 on average) were 58% off, and 86% had the right sign. So rev-vdW-DF2 missed our pass mark (0.2 eV and 25%, with differences under 50% off and 85% right in sign). RPBE met it. Trends between faces are barely tested. No measured case had a halogen, a precursor or a large ligand, or was on Mo or a silicide. In all 26 whole reactions that were checked against tabulated enthalpies (of metal halides, carbonyls and RuO₄), all four methods put the way from the gaseous precursor to the film too far uphill, by a mean 1.6 to 1.9 eV a molecule (47% to 57% of the mean size). Their spread doesn't show this error, and how it's shared among the steps is unknown."], "members": [{"member": "D0₂₃-ZrAl₃(110)", "rev-vdW-DF2": 0.53, "r²SCAN+rVV10": 0.61, "optB88-vdW": 0.52, "RPBE": 0.46}, {"member": "ZrSi₂(021)", "rev-vdW-DF2": 0.68, "r²SCAN+rVV10": 0.7, "optB88-vdW": 0.67, "RPBE": 0.46}], "agreement": {"margin": 0.05, "all methods but RPBE": {"on_each_member's_sign": {"agree": 2, "disagree": 0}, "on_each_pair's_order": {"agree": 1, "disagree": 0}}, "all methods": {"on_each_member's_sign": {"agree": 2, "disagree": 0}, "on_each_pair's_order": {"agree": 0, "disagree": 0, "too_close_to_tell": 1}}, "r²SCAN+rVV10 against rev-vdW-DF2": {"on_each_member's_sign": {"agree": 2, "disagree": 0}, "on_each_pair's_order": {"agree": 1, "disagree": 0}, "mean_difference": 0.05, "mean_absolute_difference_as_percent_of_the_mean_size": 8.3, "mean_absolute_difference_in_changes_between_members_as_percent_of_their_mean_size": 40.0}, "optB88-vdW against rev-vdW-DF2": {"on_each_member's_sign": {"agree": 2, "disagree": 0}, "on_each_pair's_order": {"agree": 1, "disagree": 0}, "mean_difference": -0.01, "mean_absolute_difference_as_percent_of_the_mean_size": 1.7, "mean_absolute_difference_in_changes_between_members_as_percent_of_their_mean_size": 0.0}, "RPBE against rev-vdW-DF2": {"on_each_member's_sign": {"agree": 2, "disagree": 0}, "on_each_pair's_order": {"agree": 0, "disagree": 0, "too_close_to_tell": 1}, "mean_difference": -0.145, "mean_absolute_difference_as_percent_of_the_mean_size": 24.0, "mean_absolute_difference_in_changes_between_members_as_percent_of_their_mean_size": 100.0}}}]}